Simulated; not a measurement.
{"formula": "TiGeO4", "space_group": "Cmmm", "property": "surface energy and band edges", "of": {"face": "(0 1 0)", "termination": "O, with TiGeO2 at 1.22 Å beneath it as cut"}, "method": {"name": "r²SCAN on a slab, with HSE06 for the band edges that are marked so", "program": "dft", "known_error": "In our tests on ten faces, ionisation energies were on average 0.4 eV off in HSE06 and 0.8 in r²SCAN, and up to 1.1 and 1.7 too low (MgO), and seven faces' affinities 0.3 and 0.4 eV off on average, and up to 0.9 and 1.2; the surface energy is untested."}, "notes": ["The band edges are the crystal's own, and leave out the face's states in the gap.", "The cut breaks 10.8 Ti–O (1.99 Å) bonds per nm², for the two new faces together.", "The slab is bare and stoichiometric. A learned potential (PET-OMat) chose its cut and starting positions, from which r²SCAN relaxed it, with its middle held. A reconstruction may have been missed.", "The remaining notes are on the crystal's structure and ground state.", "The gap in r²SCAN is typically 20 to 30% too narrow, by our tests."], "caution": "Some of these results are doubtful; see the notes after them.", "values": {"surface_energy_J_per_m2": 1.12, "ionisation_energy_eV": 8.18, "electron_affinity_eV": 6.47, "ionisation_energy_hse06_eV": 9.05, "electron_affinity_hse06_eV": 6.15, "gap_at_face_eV": 1.52, "filled_surface_states_above_valence_top_eV": 0.19, "tensile_surface_stress_averaged_over_directions_N_per_m": 1.2, "outer_atoms_move_out_from_slab_middle_A": {"O": 0.08}}, "structure": {"cell": {"a": 6.384, "b": 6.42, "c": 2.894}, "sites": [["Ti", "2a", 0, 0, 0], ["Ge", "2c", 0.5, 0, 0.5], ["O", "4h", 0.2002, 0, 0.5], ["O", "4i", 0, 0.3098, 0]], "relaxed_in": "r²SCAN", "starting_structure": "a calculated one, made by putting other elements into a structure from the Materials Project or the Crystallography Open Database and relaxing it with the learned potential PET-OMat", "slab": {"atoms": 42, "thickness_A": 22.5, "surface_cell": {"a": 2.89, "b": 6.38, "gamma": 90.0}}}, "ground_state": {"method": "r²SCAN", "program": "dft", "energy_above_hull_meV_per_atom": 15, "magnetic_order": "none"}, "notes_on_the_results": {"notes": ["The surface stress isn't converged with thickness: a thinner slab gives 1.0 N/m."]}, "run_times": {"this_property": ["The learned potential PET-OMat, first guess at the structure, which DFT may not use (6 atoms): 8 s on 4 vCPUs (Intel Xeon).", "The learned potential PET-OMat, screening and relaxations of candidate slabs, 3 runs (at most 128 atoms): from 34 s (1 face) to 4.5 min (13 faces) on 16 vCPUs (Intel Xeon), summing to 5.8 min.", "r²SCAN relaxation in a fixed cell, 2 runs (cell with vacuum, 6 steps): 18 s (30 atoms, 18 k-points) and 19 s (18 atoms, 24 k-points) on 4 vCPUs (AMD EPYC 9R45).", "r²SCAN single point, 5 runs: from 3 s (6 atoms, 210 k-points) to 16 s (30 atoms, 28 k-points, cell with vacuum) on 4 vCPUs, summing to 48 s.", "r²SCAN relaxation in a fixed cell, 4 runs (cell with vacuum): from 10 s (30 atoms, 18 k-points, 6 steps) to 22 s (42 atoms, 18 k-points, 7 steps) on 16 vCPUs (Intel Xeon), summing to 71 s.", "r²SCAN single point, 2 runs (42 atoms, 28 k-points, cell with vacuum): 18 to 19 s each on 16 vCPUs (Intel Xeon).", "r²SCAN single point, 6 runs (cell with vacuum): from 9 s (18 atoms, 15 k-points) to 55 s (30 atoms, 35 k-points) on 4 vCPUs (Intel Xeon), summing to 3.1 min.", "r²SCAN single point with band energies, 3 runs (cell with vacuum): from 24 s to 34 s (both of those: 42 atoms, 28 k-points, bands at 34 k-points) on 16 vCPUs (Intel Xeon), summing to 85 s.", "r²SCAN single point with band energies, 2 runs (6 atoms, bands at 1 k-point): 6 s (200 k-points) and 6 s (128 k-points) on 4 vCPUs (Intel Xeon).", "HSE06 single point with band energies (6 atoms, 200 k-points, bands at 1 k-point): 9 s on 16 vCPUs (AMD EPYC).", "HSE06 single point, 3 runs (cell with vacuum): from 20 s (18 atoms, 15 k-points) to 31 s (30 atoms, 10 k-points) on 16 vCPUs (Intel Xeon), summing to 72 s.", "Together these used 3.1 vCPU-hours.", "These runs were for 3 cuts of its faces together."]}}